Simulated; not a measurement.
{"formula": "Al4Sb3As", "space_group": "P-43m", "property": "core-level binding energy in X-ray photoemission", "of": {"line": "As 3d5/2"}, "method": {"name": "HSE06 without the valence electrons' spin–orbit coupling, with a core electron taken out of one atom in a supercell of 32 atoms, and the valence electrons relaxed (ΔSCF)", "program": "dft", "known_error": "In our tests without moments, this calculation in HSE06 put 15 measured lines of elements past Ti too low by 0.4 to 2.8 eV, so only differences between one element's crystals should be set against measurements."}, "notes": ["The hole leaves the supercell charged. The DFT code adds 0.22 eV for its periodic images, with the electrons' permittivity of 9.8 that it gives in r²SCAN.", "Counted from the valence band's top, an energy tells as much of that top as of the atom's charge, and a spectrum that is counted from the Fermi level would lie higher.", "If the valence band's top is mainly of the p states of Sb, spin–orbit coupling would raise it, and the energy with it, by tenths of an eV.", "The energies are the calculation's own, with no measured line to set their scale. In the supercell, the DFT code's search for a lower state of the electrons was off. Satellites, vibrations and surfaces are left out.", "The remaining notes are on the crystal's structure and ground state.", "Without spin–orbit coupling, a narrow gap in r²SCAN+rVV10 of a compound of Sb, Te, Hg or Tl can be too wide as well as too narrow.", "With spin–orbit coupling a gap in r²SCAN+rVV10 is usually too narrow, so it needn't be nearer the real one than the gap without."], "values": {"binding_energy_from_the_valence_band_top_eV": 40.06, "counted_from": "the valence band's top"}, "structure": {"cell": {"a": 6.035}, "sites": [["Al", "4e", 0.2402, 0.2402, 0.2402], ["Sb", "3c", 0, 0.5, 0.5], ["As", "1a", 0, 0, 0]], "relaxed_in": "r²SCAN+rVV10", "starting_structure": "an ordered model of a disordered alloy, made by putting other elements into a structure from the Materials Project or the Crystallography Open Database and relaxing it with the learned potential PET-OMat"}, "ground_state": {"method": "r²SCAN+rVV10", "program": "dft", "energy_above_hull_meV_per_atom": 25, "magnetic_order": "none"}, "notes_on_the_results": {"notes": ["The same calculation in plain r²SCAN gives 41.13 eV. Part of that difference is the core's own, and alike in all of the element's crystals."]}, "run_times": {"this_property": ["HSE06 single point (8 atoms, 32 k-points): 11 s on 16 vCPUs (AMD EPYC).", "r²SCAN DFPT permittivity and Born charges with their ground state (8 atoms, 128 k-points, 432-point k-mesh for the density and further k-points of its own for the field's response): 31 s on 16 vCPUs (AMD EPYC).", "pydefect, image-charge correction: 2 s on 4 vCPUs (AMD EPYC).", "HSE06 ΔSCF core-level binding energy from a ground state and a spin-polarised core-hole run (32 atoms, 2×2×2 k-mesh): 6.2 min on 16 vCPUs (AMD EPYC).", "r²SCAN+rVV10 single point (8 atoms, 32 k-points): 6 s on 4 vCPUs (AMD EPYC).", "r²SCAN single point (8 atoms, 32 k-points): 5 s on 4 vCPUs (AMD EPYC).", "r²SCAN ΔSCF core-level binding energy from a ground state and a spin-polarised core-hole run (32 atoms, 2×2×2 k-mesh): 14 s on 16 vCPUs (AMD EPYC).", "Together these used 1.9 vCPU-hours."]}}